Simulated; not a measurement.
{"stack_from_the_bottom_up": "Si-terminated CoSi2(111) | about 28 O atoms per nm² | Si-terminated CoSi2(111)", "subject": "The electrical resistance and the adhesion of a join that holds foreign atoms, such as an etch, a precursor or the air leaves, as at the floor of a via in a chip's wiring.", "series": ["Conductors on both sides of about 28 O atoms per nm² (what changes is the conductor)", "O between two crystals of Si-terminated CoSi2(111) (what changes is its amount)"], "method": {"structure": "Plane-wave PAW r²SCAN in our DFT code, at 0 K, with a smooth cutoff centred on 540 eV and no spin–orbit coupling. The slab has 140 atoms and 61 Å², with vacuum beyond it and a dipole correction. Its crystals share one plane lattice, at which each bulk was relaxed along the normal. Each lead's outer planes keep that bulk's spacing, and the upper ones move as one block. The rest was relaxed with 14 k-points in the plane and 0.2 eV of Gaussian smearing, without spin.", "search": "The learned potentials PET-MAD-XS and PET-MAD proposed forms, in 3,375 relaxations and short anneals. Those varied each crystal's translation and twin, the foreign atoms' places, those of a compound's unlike atoms, and the number of each lead's atoms at its face (by whole formula units), which come from or go to its bulk. The first, independent searches ended 0.51, 0.54, 0.76 and 0.80 J/m² over PET-MAD's lowest, and others went on from their forms, so a lower one may well exist. r²SCAN relaxed 14 forms, and the lowest that kept both leads' crystals whole is given. The faces, their orientation and the repeat were chosen, and the foreign atoms were kept at the join and from forming a gas's molecules, so their loss wasn't tried.", "resistance": "Landauer transmission at zero bias between two semi-infinite perfect crystals, from plane-wave PAW DFT in our DFT code, in r²SCAN, PBEsol and LAK (the meta-GGA of Lebeda, Aschebrock and Kümmel), all on one structure. The junction's potential comes from a slab of 230 atoms, with about 15 Å or more of each crystal, k-points that span 38 Å or more, a Gaussian smearing of 0.1 eV and no search for lower electronic states. Each crystal's potential comes from a bulk run of its own. The plane waves fade out smoothly around 540 eV in r²SCAN, 510 eV in PBEsol and 570 eV in LAK. The conductance per area, G, is averaged over the electrons' energies at 300 K, with the atoms at rest, and is summed over 395 inequivalent k-points in r²SCAN, which the program refined. With G₁ and G₂ the perfect crystals' ballistic conductances, the specific resistance is 1/G − (1/G₁ + 1/G₂)/2, a formula that takes the arriving electrons' directions to be randomised. 1 fΩ m² is 10⁻¹⁵ Ω m².", "adhesion": "The work of separation is the least that was found for a cut at the join, with the foreign atoms free to take any place on either face, so a fast crack may need more. The leads' atoms only relax after each such move, though that can rebuild a face. None comes from or goes to the bulk on parting, so the faces keep any vacancies of the join. The potentials relaxed 814 partings, and r²SCAN their best 2. Those came from two independent searches, whose works agreed within 0.01 J/m². They tried other places for the foreign atoms only in cuts that ran among them or within about a plane of the nearest, though then from any depth, and only relaxed the other cuts. Each half keeps the stack's plane lattice, and was shaken and relaxed by r²SCAN, with no other search for reconstructions. The energies are single points with 28 k-points and 0.15 eV of smearing, extrapolated to none, each with a search for lower electronic states, which tries other magnetic orders in r²SCAN only. PBEsol and RPBE use r²SCAN's structures, scaled evenly to their own mean volume of the two leads."}, "checks_and_errors": {"resistance": "This method missed its lab check. On sharp joins of 27 pairs of elemental metals, the main method differed from the resistances measured in cold, mostly sputtered multilayers by a factor of 1.8 on average, with 16 too high, and several off by over threefold. A magnet counted by a quarter of the sum of its two spins' resistances. Without the 4 pairs that mix most in those samples the mean factor was 1.6. Where two pairs' measurements differ by over 75%, it ordered them rightly 83% of the time. Through a layer of h-BN it was many orders of magnitude under the one measurement, whose transferred sheet may not have been in clean contact. We found no usable measurement for a conducting liner, a residue or a compound's join. As a second code, SIESTA with TBtrans repeated 88 of our smaller junctions in PBEsol, on the same structures and by the same formula. Of those, 53 had a liner or residue, and 81 were drawn at random. It gave no result on 2 more. It hadn't finished 2 more. Our DFT code's whole resistance differed from SIESTA's by a median 1.9%, and by at most 17%.", "adhesion": "Works of adhesion missed our lab check, on 12 similar pairs, nearly all with Cu. Clean cells at 0 K differed from the measurements, most of which were made hot, by 99% of their size on average (10 too high).", "our_tests_of_these_stacks": "In 12 stacks, longer leads with refined k-points moved the resistance by under 4%, but by 9% through graphene. In eight, denser k-points moved the work by under 1%. The structure is far less sure. Nearly tied forms have differed twofold in resistance. In ten such joins a repeat of 1.6 to 2 times the area, with nearly the same amount, changed the resistance by a median 11% and by up to 33%. It changed the work by a median 11% and by up to 43%, except that the weakest join's doubled. Those changes include any misses of the searches. In 12 drawn at random, a search of twice the effort from another seed ended over 0.01 J/m² lower twice and higher twice, by up to 0.09 J/m² (about 4% of a typical work). ", "limits": "A join with foreign atoms is in the lowest form that was found with the conductors' faces free to rearrange, and not as a process would leave it. Leads of one conductor are aligned or twinned, so their clean join has no ordinary grain boundary and little or no resistance, whereas two conductors' has its own. The repeat is too small for wide islands. Semilocal functionals can make an oxide or a halide conduct too well."}, "layers_in_r²SCAN": {"lower CoSi2": {"crystal": "fluorite", "surface_cells": 5, "principal_strains_in_the_plane_percent": [0.0, 0.0], "strain_along_the_normal_percent": 0.0}, "O": {"atoms": {"O": 17}, "atoms_per_nm2": 27.8, "range_of_their_heights_A": 5.33}, "upper CoSi2": {"crystal": "fluorite", "surface_cells": 5, "principal_strains_in_the_plane_percent": [0.0, 0.0], "strain_along_the_normal_percent": 0.0, "least_angle_between_its_closest_rows_and_those_of_the_crystal_below_deg": 0, "orientation": "the lower lead's"}, "the_conductor's_atoms_at_the_join_beyond_two_perfect_faces": 3}, "resistance": {"by_method": {"r²SCAN": {"specific_resistance_fOhm_m2": 16500, "conductance_per_fOhm_m2": 6.059e-05, "perfect_crystal's_ballistic_conductance_per_fOhm_m2": 0.825, "percent_of_channels_reflected": 100, "program's_estimate_of_the_k_sum's_error_in_the_conductance_percent": 1.0}, "PBEsol": {"specific_resistance_fOhm_m2": 12000, "conductance_per_fOhm_m2": 8.355e-05, "perfect_crystal's_ballistic_conductance_per_fOhm_m2": 0.833, "percent_of_channels_reflected": 100, "program's_estimate_of_the_k_sum's_error_in_the_conductance_percent": 1.0}, "LAK": {"specific_resistance_fOhm_m2": 15200, "conductance_per_fOhm_m2": 6.565e-05, "perfect_crystal's_ballistic_conductance_per_fOhm_m2": 0.818, "percent_of_channels_reflected": 100, "program's_estimate_of_the_k_sum's_error_in_the_conductance_percent": 1.0}}, "range_across_methods_as_percent_of_their_mean": 31.1, "what_it_adds_to_a_via_of_10_by_10_nm_in_r²SCAN_ohm": 165000}, "adhesion": {"the weakest cut": {"work_of_separation_J_m2": {"r²SCAN": 1.04, "PBEsol": 1.06, "RPBE": 0.74}, "O_atoms_on_each_half": {"lower": 0, "upper": 17}, "outer_layers_of_each_relaxed_half_ending_at_its_face": {"lower": "5 Si / 5 Co / 5 Co + 5 Si (over 0.8 Å) / 4 Si", "upper": "6 O + 3 Si (over 1.8 Å) / 8 O + 4 Si (over 1.8 Å) / 2 O + 1 Si / 1 O"}, "work_functions_of_the_parted_faces_in_r²SCAN_eV": {"lower half": 4.82, "upper half": 5.47}}}, "other_low_forms": [{"r²SCAN_energy_over_the_given_form_J_m2": 0.121, "r²SCAN_specific_resistance_fOhm_m2": 16500, "doubts": ["Some of these results are doubtful; see the notes after them."], "notes_on_the_results": {"doubts": ["In r²SCAN: a crystal's potential in the slab strays from its bulk's by over 0.15 eV somewhere, so the slab may be too short.", "In r²SCAN: under 1% of the channels pass, so this is tunnelling, for which the method gives only trends and orders of magnitude."]}}], "with_copper_for_comparison": {"Cu(111) | about 28 O atoms per nm² | Cu(111)": {"specific_resistance_fOhm_m2": {"r²SCAN": 71.8, "PBEsol": 53.6, "LAK": 84.1}, "work_of_separation_J_m2": {"r²SCAN": 1.22, "PBEsol": 1.03, "RPBE": 0.43}, "notes": ["On parting, 21 Cu of the leads moved by over 1 Å (up to 3.6), and the work includes whatever that rebuilding gains."]}}, "bonds_and_charges_in_r²SCAN": {"O": {"its_atoms": {"O": {"atoms": 17, "mean_bader_charge_e": -1.68}}, "their_neighbours": {"O-O": {"shortest_A": 2.54}, "O-Si": {"shortest_A": 1.6, "within_2.12_A": {"for_each_atom": 2.0, "mean_A": 1.63}}, "O-Co": {"shortest_A": 2.18, "within_2.35_A": {"for_each_atom": 0.1, "mean_A": 2.18}}}, "the_leads'_atoms_within_its_range_of_heights": {"Si": {"atoms": 7, "mean_bader_charge_e": 3.25}}, "the_leads'_atoms_that_it_touches_beyond_that_range": {"Si": {"atoms": 7, "mean_bader_charge_e": 1.22}, "Co": {"atoms": 1, "mean_bader_charge_e": -0.91}}}, "the leads' deeper relaxed planes": {"lower CoSi2": {"Co": {"atoms": 10, "mean_bader_charge_e": -0.84}, "Si": {"atoms": 11, "mean_bader_charge_e": 0.62}}, "upper CoSi2": {"Co": {"atoms": 6, "mean_bader_charge_e": -0.99}, "Si": {"atoms": 15, "mean_bader_charge_e": 0.6}}}, "net_bader_charge_e_per_nm2": {"O": -46.7}}, "notes": ["From the bottom up, the repeat's layers of atoms around the O are 5 Co / 5 Co + 5 Si (over 0.7 Å) / 5 Si / 4 O / 1 Si / 4 O + 2 Si / 2 O + 1 Si / 7 O + 3 Si (over 2.0 Å) / 5 Co + 5 Si (over 1.0 Å) / 5 Si / 1 Co, with 1.2, 1.2, 1.6, 0.8, 0.8, 0.9, 1.7, 2.6, 1.1 and 0.8 Å between their mean heights. One plane there is crossed by no bond of under 2.65 Å between the leads' atoms.", "On parting, 2 Si of the leads moved by over 1 Å (up to 2.9), and the work includes whatever that rebuilding gains.", "In r²SCAN, PBEsol and LAK: a crystal's potential in the slab strays from its bulk's by over 0.15 eV somewhere, so the slab may be too short.", "In r²SCAN, PBEsol and LAK: under 1% of the channels pass, so this is tunnelling, for which the method gives only trends and orders of magnitude."], "structure": {"about": "The relaxed slab. Its first 30 atoms and its next 30 are perfect crystal, which the lower and the upper lead continue.", "cell_A": [[6.5102, 0.0, 0.0], [-3.2551, 9.3966, 0.0], [0.0, 0.0, 44.0]], "atoms_A": [["Si", 2.17, 7.517, 11.103], ["Si", 5.425, 1.879, 11.103], ["Si", -1.085, 5.638, 11.103], ["Si", 2.17, 0.0, 11.103], ["Si", 2.17, 3.759, 11.103], ["Co", 1.085, 5.638, 10.336], ["Co", 4.34, 0.0, 10.336], ["Co", 4.34, 3.759, 10.336], ["Co", -2.17, 7.517, 10.336], ["Co", 1.085, 1.879, 10.336], ["Si", 3.255, 5.638, 9.569], ["Si", 0.0, 0.0, 9.569], ["Si", 0.0, 3.759, 9.569], ["Si", 0.0, 7.517, 9.569], ["Si", 3.255, 1.879, 9.569], ["Si", 4.34, 0.0, 8.034], ["Si", 4.34, 3.759, 8.034], ["Si", -2.17, 7.517, 8.034], ["Si", 1.085, 1.879, 8.034], ["Si", 1.085, 5.638, 8.034], ["Co", 0.0, 7.517, 7.267], ["Co", 3.255, 1.879, 7.267], ["Co", 3.255, 5.638, 7.267], ["Co", 0.0, 0.0, 7.267], ["Co", 0.0, 3.759, 7.267], ["Si", 2.17, 7.517, 6.5], ["Si", 5.425, 1.879, 6.5], ["Si", -1.085, 5.638, 6.5], ["Si", 2.17, 0.0, 6.5], ["Si", 2.17, 3.759, 6.5], ["Si", -1.042, 3.828, 30.073], ["Si", -1.042, 7.586, 30.073], ["Si", 2.213, 1.948, 30.073], ["Si", 2.213, 5.707, 30.073], ["Si", 5.468, 0.069, 30.073], ["Co", 3.298, 3.828, 30.84], ["Co", 3.298, 7.586, 30.84], ["Co", 0.043, 1.948, 30.84], ["Co", 0.043, 5.707, 30.84], ["Co", 3.298, 0.069, 30.84], ["Si", 4.383, 5.707, 31.608], ["Si", 1.128, 0.069, 31.608], ["Si", 1.128, 3.828, 31.608], ["Si", 1.128, 7.586, 31.608], ["Si", 4.383, 1.948, 31.608], ["Si", 0.043, 1.948, 33.142], ["Si", 0.043, 5.707, 33.142], ["Si", 3.298, 0.069, 33.142], ["Si", 3.298, 3.828, 33.142], ["Si", 3.298, 7.586, 33.142], ["Co", 4.383, 1.948, 33.909], ["Co", 4.383, 5.707, 33.909], ["Co", 1.128, 0.069, 33.909], ["Co", 1.128, 3.828, 33.909], ["Co", 1.128, 7.586, 33.909], ["Si", -1.042, 3.828, 34.676], ["Si", -1.042, 7.586, 34.676], ["Si", 2.213, 1.948, 34.676], ["Si", 2.213, 5.707, 34.676], ["Si", 5.468, 0.069, 34.676], ["Si", -0.796, 8.806, 20.036], ["Si", 4.047, 6.65, 18.332], ["Si", 4.435, 1.531, 18.971], ["Co", 1.105, 9.347, 14.912], ["Co", 4.315, 3.745, 14.882], ["Co", 1.073, 1.886, 14.939], ["Co", 1.08, 5.659, 14.875], ["Si", 5.353, 1.861, 15.921], ["Si", -1.073, 5.685, 15.831], ["Si", -1.077, 9.37, 15.773], ["Si", 2.162, 3.798, 15.953], ["Si", 2.25, 7.465, 15.934], ["Si", 3.252, 5.634, 14.417], ["Si", 0.002, 0.002, 14.391], ["Si", -0.012, 3.763, 14.558], ["Si", 0.009, 7.509, 14.271], ["Si", 3.252, 1.865, 14.38], ["Co", 2.142, 3.75, 13.457], ["Co", 2.17, 7.515, 13.425], ["Co", 5.431, 1.867, 13.468], ["Co", -1.087, 5.604, 13.425], ["Co", 2.188, 0.032, 13.427], ["Si", 4.325, 3.738, 12.577], ["Si", -2.159, 7.518, 12.54], ["Si", 1.077, 1.886, 12.582], ["Si", 1.086, 5.623, 12.57], ["Si", 4.353, 0.009, 12.574], ["Si", 1.337, 7.782, 22.144], ["Si", -0.022, 1.907, 24.02], ["Si", -0.09, 5.753, 23.985], ["Si", 3.329, 7.602, 24.16], ["Si", 3.329, 3.813, 23.97], ["Co", 3.326, 0.014, 26.263], ["Co", 4.312, 1.923, 24.822], ["Co", 4.334, 5.709, 24.788], ["Co", 1.177, 0.06, 24.86], ["Co", 1.037, 3.875, 24.688], ["Si", 5.51, 0.085, 25.381], ["Si", -1.094, 3.831, 25.456], ["Si", -1.073, 7.534, 25.459], ["Si", 2.119, 2.07, 25.373], ["Si", 2.142, 5.732, 25.427], ["Si", 4.398, 5.715, 27.052], ["Si", 1.01, 0.067, 27.095], ["Si", 1.132, 3.821, 26.978], ["Si", 1.164, 7.499, 26.995], ["Si", 4.424, 2.046, 27.065], ["Co", 2.222, 5.688, 27.749], ["Co", 5.374, 0.061, 27.741], ["Co", -1.009, 3.868, 27.789], ["Co", -1.016, 7.64, 27.755], ["Co", 2.223, 1.9, 27.705], ["Si", 3.295, 7.587, 28.537], ["Si", 0.04, 1.946, 28.533], ["Si", 0.052, 5.737, 28.546], ["Si", 3.269, 0.084, 28.637], ["Si", 3.291, 3.815, 28.531], ["O", 0.449, 4.696, 22.756], ["O", 2.462, 8.882, 21.699], ["Co", -2.151, 7.524, 14.776], ["O", 3.457, 5.457, 19.241], ["O", 1.464, 4.163, 20.233], ["Si", 2.612, 4.086, 19.071], ["O", 5.664, 1.449, 19.991], ["O", -1.722, 7.782, 19.201], ["O", 1.997, 6.386, 21.578], ["O", 3.546, 2.813, 19.349], ["O", 0.02, 8.017, 21.188], ["O", 1.988, 3.945, 17.585], ["O", 3.494, 0.202, 19.059], ["O", -1.314, 5.939, 17.422], ["O", 1.482, 0.482, 20.742], ["Si", -0.026, 0.813, 21.204], ["O", 0.062, 1.909, 22.386], ["O", 2.967, 3.983, 22.361], ["O", 5.118, 1.715, 17.522], ["O", 2.796, 7.306, 17.498], ["Si", 1.727, 4.804, 21.698], ["Co", 1.055, 7.664, 24.473], ["Si", 3.205, 0.192, 23.877]]}, "run_times": ["r²SCAN relaxation of a bulk crystal, in our DFT code (3 atoms): 11 s on 16 vCPUs (AMD EPYC).", "r²SCAN relaxation of the bulk crystals on their common plane lattice, in our DFT code (3 atoms): 12 s on 16 vCPUs (AMD EPYC).", "search for the stack's forms with the learned potentials PET-MAD-XS and PET-MAD, 10 runs (137 to 149 atoms): 2,061 to 7,343 s each on 16 vCPUs (AMD EPYC, Intel Xeon).", "r²SCAN relaxation of the stack, in our DFT code, 14 runs (137 to 149 atoms): 23 to 48 s each on one H200.", "r²SCAN single point of a strained bulk crystal, in our DFT code (3 atoms): 14 s on 16 vCPUs (AMD EPYC).", "r²SCAN single point, in our DFT code, 4 runs (54 to 140 atoms): 33 to 64 s each on one H200.", "search for the weakest cut with the learned potentials PET-MAD-XS and PET-MAD, 2 runs (140 atoms): 548 to 910 s each on 16 vCPUs (AMD EPYC, Intel Xeon).", "r²SCAN relaxation of one of the parted halves, in our DFT code, 4 runs (54 to 86 atoms): 9 to 15 s each on one H200.", "PBEsol relaxation of a bulk crystal, in our DFT code (3 atoms): 7 s on 16 vCPUs (Intel Xeon).", "PBEsol single point, in our DFT code, 3 runs (54 to 140 atoms): 18 to 34 s each on one H200.", "RPBE relaxation of a bulk crystal, in our DFT code (3 atoms): 9 s on 16 vCPUs (AMD EPYC).", "RPBE single point, in our DFT code, 3 runs (54 to 140 atoms): 25 to 35 s each on one H200.", "r²SCAN transmission in our DFT code, 4 runs (230 atoms): 83 to 210 s each on one H200.", "PBEsol transmission in our DFT code, 2 runs (230 atoms): 77 to 175 s each on one H200.", "LAK transmission in our DFT code, 2 runs (230 atoms): 88 to 221 s each on one H200."]}